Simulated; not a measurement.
{"formula": "PbBrCl5", "space_group": "C2/c", "property": "relaxed structure and formation energy", "method": {"name": "r²SCAN+rVV10", "program": "dft", "known_error": "On crystals of molecules or chains in our tests, it missed measured formation enthalpies by 0.07 eV per atom and volumes by 3% on average. Its competing phases and elements may have used any of our builds. Put on one zero, their energies agreed within 0.13 meV per atom in nine of ten, but about one magnetic run in fifty ended in another state."}, "notes": ["The values with spin–orbit coupling rest on a further run, with no atom moved. All the others leave it out. In our tests on four compounds of Pb, formation energies lay 0.12 eV per atom below measured enthalpies on average without the coupling, and 0.03 below with it.", "The hull is built from a list of measured and predicted phases of these elements, in the same method. Most of those were relaxed by a learned potential and then loosely by DFT, which in a few left the potential's cell as it was.", "Without spin–orbit coupling, which lowers free atoms of Tl, Pb, Bi and Po, the cohesive energy is too high.", "A label such as Cl1 counts that element's sites, in the structure's order.", "The formation energy is relative to fcc Pb, solid Br₂ and Cl₂ molecules.", "Our list of phases has no other structure of this formula, so none was compared.", "The gap of a halide in r²SCAN+rVV10 is typically 25 to 35% too narrow, by our tests."], "structure": {"cell": {"a": 10.392, "b": 14.063, "c": 7.478, "beta": 93.2}, "sites": [["Pb", "4e", 0, 0.3819, 0.25], ["Br", "4a", 0, 0, 0], ["Cl", "4e", 0, 0.8939, 0.25], ["Cl", "8f", 0.0987, 0.2789, 0.0421], ["Cl", "8f", 0.1645, 0.475, 0.4055]], "relaxed_in": "r²SCAN+rVV10", "before_relaxation": {"source": "a calculated one from the Alexandria database", "space_group": "C2/c", "cell": {"a": 11.065, "b": 15.316, "c": 7.753, "beta": 96.6}, "sites": [["Pb", "4e", 0, 0.3709, 0.25], ["Br", "4a", 0, 0, 0], ["Cl", "4e", 0, 0.9068, 0.25], ["Cl", "8f", 0.0934, 0.2794, 0.0483], ["Cl", "8f", 0.1572, 0.4593, 0.4074]]}}, "values": {"formation_energy_eV_per_atom": -0.596, "energy_above_hull_meV_per_atom": 128, "cohesive_energy_eV_per_atom": 2.19, "band_gap_eV": 1.37, "gap_is_direct": true, "least_direct_gap_eV": 1.37, "density_g_per_cm3": 2.83, "volume_Å3_per_atom": 38.97, "magnetic_order": "none", "formation_energy_with_spin_orbit_eV_per_atom": -0.572, "band_gap_with_spin_orbit_eV": 1.38, "least_direct_gap_with_spin_orbit_eV": 1.38, "dimensions_of_bonding": 1, "is_polar": false, "nearest_neighbours_Å": {"Br–Cl": 2.39, "Pb–Cl": 2.4}, "neighbours": {"Pb": "4 Cl at 2.40 Å [PbCl₄ tetrahedron, angles 106 to 114°]", "Br": "2 Cl at 2.39 Å (180° apart)", "Cl1": "2 Br at 2.39 Å (103° apart)", "Cl2": "1 Pb at 2.40 Å", "Cl3": "1 Pb at 2.40 Å"}, "lowest_mixture_of_other_formulas": [{"formula": "PbCl2", "space_group": "Pnma", "share_of_atoms": 0.429, "formation_energy_eV_per_atom": -1.464, "structure_is_from": "the Materials Project"}, {"formula": "Cl2", "space_group": "Cmce", "share_of_atoms": 0.286, "formation_energy_eV_per_atom": -0.207, "structure_is_from": "the Materials Project"}, {"formula": "BrCl", "space_group": "Cmcm", "share_of_atoms": 0.286, "formation_energy_eV_per_atom": -0.132, "structure_is_from": "the Materials Project"}], "energy_above_that_mixture_meV_per_atom": 128}, "notes_on_the_results": {"notes": ["DFT reaches this structure both by itself and after a learned potential has taken the relaxation's first steps. No distortion of lower symmetry was looked for, except any that an order of spins or orbitals brings, so the crystal may be unstable against one.", "The strongest bonds, judged by their lengths, form chains and separate PbCl₄ groups, and the shortest contact between those is Cl–Cl at 3.34 Å. That joins two of one kind of part, and not parts of different kinds.", "No moments survive from a start with parallel spins.", "The band gap is direct, at Γ."]}, "run_times": {"relaxation_and_ground_state": ["The learned potential PET-MAD, first guess at the structure, which DFT may not use (14 atoms): 18 s on 4 vCPUs (Intel Xeon).", "r²SCAN+rVV10 single point (14 atoms, 24 k-points, spin-polarised): 14 s on 16 vCPUs (Intel Xeon).", "r²SCAN+rVV10 single point, 2 runs (14 atoms): 11 s (12 k-points) and 34 s (16 k-points, spin-polarised) on 4 vCPUs (Intel Xeon).", "r²SCAN+rVV10 relaxation, 5 runs (14 atoms): from 9 s (12 k-points, 2 steps) to 23 s (24 k-points, 12 steps) on 16 vCPUs (Intel Xeon), summing to 75 s.", "r²SCAN+rVV10 single point with band energies (14 atoms, 24 k-points, bands at 50 k-points): 12 s on 16 vCPUs (Intel Xeon).", "r²SCAN+rVV10 single point with band energies (14 atoms, 24 k-points, bands at 5 k-points): 20 s on 4 vCPUs (Intel Xeon).", "r²SCAN+rVV10+SOC single point with band energies (14 atoms, 12 k-points, bands at 10 k-points): 18 s on 16 vCPUs (Intel Xeon).", "Together these used 37 vCPU-minutes."]}}